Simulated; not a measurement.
{"formula": "Rb2CoPt2S4", "space_group": "C2/m", "property": "orbital make-up of the electronic states", "method": {"name": "r²SCAN+rVV10, with Löwdin's projections of the states", "program": "our DFT code", "known_error": "In our tests on 61 crystals, our DFT code and VASP agreed within 0.05 eV on a centre and 1 point on a share nine times in ten, but another choice of orbitals often changes a share by 10 to 60% of itself, and typically moves a centre by 0.1 eV, or by 0.3 for an early metal's d and 0.7 for a metal's p."}, "notes": ["Our DFT code projects the states on free atoms' orbitals, made orthogonal by Löwdin's method, and our own script averages over energy, so counts and shares are approximate.", "A shell's centre is the mean energy of the middle 80% of its filled states, over all its element's atoms, and its marks are the means around their 10% and 90% points. Its count includes its share of the bonds, so a formally empty shell has one too.", "Energies are from the valence-band top, and states are counted down to −12 eV, or −17 for Rb 4p and S 3p. A shell may have gaps between its marks, so its centre is a mean and needn't be a level. Weight in a distant band can pull a mark far out, and the centre too.", "The shares of the highest filled and the lowest empty state are means over any states that are degenerate with them. Those within 0.3 eV can differ, since a flatter band nearby can outweigh that state.", "The rest of the states lies in shells that aren't named, such as most elements' outer s, or in no orbital, as between the atoms. Most metals' empty p shells aren't projected on, so their neighbours' counts and shares take in part of that weight.", "These states are calculated without spin–orbit coupling, which would split Pt 5d and Rb 4p.", "The remaining notes are on the crystal's structure and ground state.", "r²SCAN's large moments can open a gap in a chalcogenide or pnictide of Fe, Co or Ni that is really a metal, as FeSe is, though a real gap may also be over twice as wide.", "r²SCAN+rVV10 can choose the wrong magnetic order, or give one to a crystal that really has none."], "structure": {"cell": {"a": 6.449, "b": 13.319, "c": 5.778, "beta": 120.4}, "sites": [["Rb", "4g", 0, 0.3414, 0], ["Co", "2a", 0, 0, 0], ["Pt", "2c", 0, 0, 0.5], ["Pt", "2d", 0, 0.5, 0.5], ["S", "8j", 0.1742, 0.112, 0.332]], "relaxed_in": "r²SCAN+rVV10", "starting_structure": "a calculated one, made by putting other elements into a structure from the Materials Project or the Crystallography Open Database and relaxing it with the learned potential PET-OMat"}, "values": {"filled_shells": {"Rb 4p": {"electrons_per_atom": 6.0, "centre_eV": -11.78, "lower_mark_eV": -12.0, "upper_mark_eV": -11.7}, "Co 3d": {"electrons_per_atom": 7.7, "centre_eV": -1.83, "lower_mark_eV": -4.5, "upper_mark_eV": -0.4}, "Pt 5d": {"electrons_per_atom": 8.7, "centre_eV": -3.39, "lower_mark_eV": -6.1, "upper_mark_eV": -1.4}, "S 3p": {"electrons_per_atom": 4.7, "centre_eV": -4.15, "lower_mark_eV": -6.5, "upper_mark_eV": -1.4}}, "shares_within_0.3_eV_of_the_valence_band_top_percent": {"Co 3d": 59, "Pt 5d": 18, "S 3p": 17, "the rest": 6}, "shares_within_0.3_eV_of_the_conduction_band_bottom_percent": {"Co 3d": 47, "S 3p": 34, "Pt 5d": 9, "the rest": 10}, "shares_of_the_highest_filled_state_percent": {"Co 3d": 64, "Pt 5d": 17, "S 3p": 13, "the rest": 6}, "shares_of_the_lowest_empty_state_percent": {"Co 3d": 76, "S 3p": 13, "Pt 5d": 2, "the rest": 9}}, "ground_state": {"method": "r²SCAN+rVV10", "program": "our DFT code", "energy_above_hull_meV_per_atom": 25, "magnetic_order": "antiferromagnetic"}, "notes_on_the_results": {"notes": ["The highest energy at which Rb 4p holds most of the states is −11.53 eV, and the next band begins 4.25 eV above that.", "The remaining notes are on the crystal's structure and ground state.", "The crystal's relaxation began in space group Fmmm with 9 atoms in the primitive cell, and didn't keep that symmetry."]}, "run_times": {"this_property": ["Our DFT code, r²SCAN+rVV10 single point with density of states (18 atoms, 75 k-points, 480-point k-mesh for the density of states, spin-polarised): 2.9 min on 16 vCPUs (Intel Xeon)."]}}